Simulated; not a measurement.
{"formula": "Zn3TeSe2", "space_group": "Cc", "property": "point defect", "of": {"defect": "N on Se's site", "site": ["Se", "4a", 0.39, 0.2541, 0.6326]}, "method": {"name": "r²SCAN+rVV10 supercell at one k-point, searched from several starting structures in PBEsol, corrected for its size, and set against HSE06's band edges", "program": "VASP 6.6.1, with our DFT code for the band edges and the permittivity, and pydefect 0.10.1 for the correction", "known_error": "Twenty-four acceptors' levels were 0.26 eV from measured ones on average, and mostly too deep; formation energies were 0.5 eV off for Schottky and Frenkel pairs, nearly all in halides, and a like calculation of neutral oxygen vacancies was 0.8 eV off."}, "notes": ["Charges from +1 to −1 were calculated, in a supercell of 48 atoms whose images lie 10.8 Å apart. There, at one mean-value k-point, away from Γ, VASP relaxed eleven defect structures with PBEsol, and then, with r²SCAN+rVV10, the best at each charge that the defect held. A relaxation stops, often at its first step in the second functional, once it is predicted to gain under 4 meV more in the first or 8 meV in the second, and that gain is counted. One that runs out of steps may have up to 50 meV left. The size correction (after Kumagai and Oba) uses a static permittivity of 9.8. Of two sites it is on the one that is lowest at a charge of −1, by 0.01 eV in PBEsol. Its other charges were started only there, and on another site its levels may differ.", "N₂ is taken as no richer than at 1000 K and 1 bar, and all else is at 0 K.", "Only the nearest neighbours are listed, so longer bonds may be left out.", "The remaining notes are on the crystal's structure and ground state.", "The gap in r²SCAN+rVV10 is typically 20 to 30% too narrow, by our tests.", "With spin–orbit coupling a gap in r²SCAN+rVV10 is usually too narrow, so it needn't be nearer the real one than the gap without."], "caution": "Some of these results are doubtful; see the notes after them.", "values": {"host_band_gap_eV": 2.27, "stable_charges": [0, -1], "transition_levels": [{"charges": "0/-1", "above_valence_band_eV": 0.06, "below_conduction_band_eV": 2.21, "kind": "shallow acceptor"}], "formation_energy_with_fermi_level_at_valence_band_top_eV": {"0": 2.47, "-1": 2.53}, "formation_energy_with_fermi_level_in_mid_gap_eV": 1.39, "growth_for_these_energies": {"favours_the_defect": "most", "chemical_potentials_from_elements_at_0_K_eV": {"N": -1.03, "Se": -1.66}, "in_equilibrium_with": ["the phases into which the crystal would decompose, in its place", "N₂ gas at 1000 K and 1 bar", "elemental Zn", "solid ZnSe from the Materials Project"]}}, "structure": {"cell": {"a": 7.088, "b": 12.278, "c": 7.086, "beta": 109.43}, "sites": [["Zn", "4a", 0, 0.0824, 0], ["Zn", "4a", 0.0215, 0.2409, 0.5016], ["Zn", "4a", 0.0264, 0.4066, 0.0202], ["Te", "4a", 0.3911, 0.0853, 0.1315], ["Se", "4a", 0.39, 0.2541, 0.6326], ["Se", "4a", 0.3912, 0.4172, 0.1319]], "relaxed_in": "r²SCAN+rVV10", "starting_structure": "a calculated one from the Alexandria database"}, "ground_state": {"method": "r²SCAN+rVV10", "program": "our DFT code", "energy_above_hull_meV_per_atom": 14, "magnetic_order": "none"}, "notes_on_the_results": {"notes": ["Aligned by the mean electrostatic potential, HSE06's valence-band top lies 0.29 eV below r²SCAN+rVV10's, and its conduction-band bottom 0.25 eV above r²SCAN+rVV10's, whose gap is 1.74 eV with the supercell's settings. These values leave out spin–orbit coupling, which narrows the ground state's gap by 0.16 eV. Unless it is said below, a deep level stays put while those edges move, so its depth changes by that edge's shift.", "The level (0/−1) is shallow: no deeper state of its hole was found by a search that began in PBEsol, and a hydrogen-like model with a calculated band mass of 0.41 free-electron masses binds it by roughly 0.058 eV.", "At a charge of −1, it has 4 Zn at 1.97 Å, where Se had 4 Zn at 2.46 Å.", "These energies put the crystal 14 meV per atom above its competing phases of other formulas, which is within the functional's error, so it is taken as level with them, which narrows the chemical potentials' range or fixes them.", "With the Fermi level at the valence-band top, the formation energy is 3.93 eV at a charge of +1. By these runs that charge is never stable, and in a larger cell the defect may not keep it."]}, "run_times": {"this_property": ["Our DFT code, r²SCAN single point (12 atoms, 36 k-points): 19 s on 4 vCPUs (Intel Xeon Platinum 8259CL).", "Our DFT code, r²SCAN single point (12 atoms, 135 k-points): 13 s on 16 vCPUs (Intel Xeon).", "Our DFT code, r²SCAN single point with band energies (12 atoms, 36 k-points, bands at 64 k-points): 9 s on 16 vCPUs (AMD EPYC).", "Our DFT code, r²SCAN single point with band energies, 2 runs (12 atoms): 10 s (36 k-points, bands at 5 k-points) and 36 s (4×4×4 k-mesh, bands at 4 k-points) on 4 vCPUs.", "Our DFT code, HSE06 single point (12 atoms, 36 k-points): 76 s on 16 vCPUs (AMD EPYC).", "Our DFT code, r²SCAN DFPT Γ-point phonons, permittivity and Born charges with their ground state (12 atoms, 60 k-points, 6×6×6 k-mesh for the density and further k-points of its own for the field's response): 10 s on one H100 GPU.", "pydefect, finite-size charge corrections, 10 runs: 2 to 3 s each on 4 vCPUs, summing to 23 s.", "Its runs, timed or not, include those on the perfect crystal, and any on an element, but not those behind its hull of competing phases."]}}